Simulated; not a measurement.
{"formula": "CsAuCl3", "space_group": "I4/mmm", "property": "lattice thermal conductivity", "of": {"temperature_K": 600}, "method": {"name": "the phonons' Boltzmann equation with three-phonon, four-phonon and isotope scattering, and wave-like tunnelling between branches, on forces from r²SCAN+rVV10", "program": "The DFT code, phono3py 4.13 and FourPhonon 1.3, with our own scripts for the force constants", "known_error": "In our tests near 300 K, some in PBEsol, crystals that were too anharmonic for this method or had imaginary modes came out at 0.3 to 4 times the measured value."}, "notes": ["An element's sites are numbered in the order in which the structure lists them.", "Wavevectors q are in the reciprocal axes of the conventional cell.", "The values leave out spin–orbit coupling."], "caution": "Some of these results are doubtful; see the notes after them.", "structure": {"cell": {"a": 7.342, "c": 10.799}, "sites": [["Cs", "4d", 0, 0.5, 0.25], ["Au", "2a", 0, 0, 0], ["Au", "2b", 0, 0, 0.5], ["Cl", "4e", 0, 0, 0.2143], ["Cl", "8h", 0.2744, 0.2744, 0]], "relaxed_in": "r²SCAN+rVV10", "starting_structure": "a measured one from the Crystallography Open Database"}, "values": {"conductivity_W_per_m_K": null}, "ground_state": {"method": "r²SCAN+rVV10", "program": "dft", "energy_above_hull_meV_per_atom": 0, "magnetic_order": "none"}, "notes_on_the_results": {"notes": ["The conductivity isn't settled, since in displacements as large as thermal motion's at 600 K the cubic forces are 31.9% of the harmonic ones, and we trust force constants of the lattice at rest only up to 30%. The fitted force constants give no imaginary phonon.", "Its phonons' widths are on average 20.0% of their frequencies, counting none as over 100%, where we trust this perturbation theory only up to 8%. Without four-phonon scattering, whose calculated rates are unsure once they are so high, the mean width would be 10.0%. The solution itself came to 0.30 W/(m K), as a mean over directions. That and the figures below may be far off, and count as no values. In our tests, crystals that were too anharmonic mostly came out at 0.4 to 0.9 times their measured conductivities, but CuI at 4 times. The force constants were fitted to the forces in 82 randomly displaced supercells, with Born charges found by perturbation theory with r²SCAN.", "By direction, the solution came to 0.32 W/(m K) in the plane of a and b, and 0.27 along c.", "The heat capacity is 1.41 MJ/(m³ K). In displacements as large as classical thermal motion's, the cubic forces are 32% of the harmonic ones. The strongest bonds set that figure, which says little of a loosely held atom. Over all the modes, most of which carry little heat, the phonons' widths are on average 20.0% of their frequencies, and would be 10.0% without four-phonon scattering. Four-phonon collisions make 33% of the scattering of those that carry the heat.", "Half of the heat is carried by phonons below 29 cm⁻¹, and nine tenths below 90, in a spectrum that reaches 339 and whose widest gap runs from 160 to 229. Half is carried by free paths of over 2.2 nm, in modes that hold 1.6% of the heat capacity. Half is carried by phonons that are faster than 1.3 km/s, and half by those that live longer than 1.6 ps. These medians follow whichever modes still carry the heat, so more scattering can raise them.", "By frequency, in steps of 50 cm⁻¹ from zero, the shares of the heat are 77, 14, 1, 0, 3 and 4%, with 2% above 300. By branch, counted from the lowest at each wavevector, the first 6 carry 20, 24, 27, 1, 2 and 1%, and the other 24 together 25%.", "These are the 8 modes with the largest shares of the heat on this mesh of 810 wavevectors, each with its number of equivalent wavevectors, its frequency, speed and lifetime, and their joint share: branch 3 at q = (1/9, 0, 0), ×4, 14 cm⁻¹, 2.7 km/s, 8.5 ps, 4.2%; branch 3 at q = (1/9, 0, 1/5), ×8, 20 cm⁻¹, 2.5 km/s, 4.0 ps, 3.5%; branch 3 at q = (0, 0, 1/5), ×2, 18 cm⁻¹, 2.9 km/s, 6.6 ps, 2.4%; branch 2 at q = (1/9, 0, 1/5), ×8, 14 cm⁻¹, 1.8 km/s, 5.3 ps, 2.3%; branch 2 at q = (1/9, 0, 0), ×4, 7 cm⁻¹, 1.4 km/s, 17 ps, 2.3%; branch 3 at q = (2/9, 1/9, 1/5), ×16, 33 cm⁻¹, 2.4 km/s, 2.0 ps, 2.3%; branch 3 at q = (1/9, 1/9, 1/5), ×8, 24 cm⁻¹, 2.5 km/s, 3.0 ps, 2.2%; branch 3 at q = (1/9, 1/9, 0), ×4, 20 cm⁻¹, 2.8 km/s, 4.2 ps, 2.1%. The modes nearest Γ also stand for the longer waves that the mesh misses, so their shares, and those of the lowest frequencies, depend on the mesh. The four-phonon rates are sampled at random, so the lifetime and share of a mode that is scattered mostly that way can be far off.", "It would be 37% higher without four-phonon scattering, the same with one isotope of each element, and the same by relaxation times. Tunnelling between modes gives 44% of it, or 0.13 W/(m K), which is left out of the shares of the heat above. Our own correction for the longest sound waves, which phono3py's mesh samples poorly, gives 6% of the conductivity. In grains of 100 nm, whose walls scatter every phonon, it is 0.29 W/(m K), or 97% as much. That includes 0.13 W/(m K) of tunnelling, which was calculated again with the walls' scattering added to the modes' widths. Of the heat in those grains, tunnelling aside, half is carried below 30 cm⁻¹ and nine tenths below 95, and the lowest three branches carry 69%. With tunnelling, the conductivity within such a grain is 0.31 W/(m K) along a, 0.31 along b and 0.26 along c. Tunnelling isn't calculated again for the mean values without four-phonon scattering and with one isotope of each element, but is held at 0.13 W/(m K).", "By the fitted force constants, the lowest optical mode at Γ is 45 cm⁻¹, with 95% of its kinetic energy on Cs; and the lowest mode of the waves that double the cell, at the zone-boundary point q = (0, 0, 1), is 30 cm⁻¹, moving the atoms mostly perpendicular to c, with 71% of its kinetic energy on Au (41% on Au1 and 30% on Au2) and 27% on Cl (19% on Cl2). Under 40 cm⁻¹ the fit can be off by tens of cm⁻¹, and can hide a weak instability. A mode can be low because its atoms are heavy, so these shares needn't show which atom is held most loosely.", "At 600 K its phonons are strongly damped. Heat then also shifts their frequencies, which is left out, and can change the value by a third or more.", "A separate calculation of its harmonic spectrum, by frozen waves, found no imaginary mode at its own wavevectors.", "The remaining notes are on the crystal's structure and ground state.", "In our tests on compounds of Rh, Ir, Pd, Pt or Au with oxygen or a halogen, so narrow a gap in r²SCAN+rVV10 was typically 45 to 65% narrower than HSE06's, which may itself be too wide."]}, "run_times": {"this_property": ["Drawing of randomly displaced supercells: 1 s on 4 vCPUs (Intel Xeon).", "r²SCAN+rVV10 single point, 86 runs: from 9 s (30 atoms, 9 k-points) to 27 s (50 atoms, 9 k-points) on 16 vCPUs (AMD EPYC), summing to 23 min.", "r²SCAN DFPT permittivity and Born charges with their ground state (10 atoms, 5×5×5 k-mesh, 14×14×14 k-mesh for the density and further k-points of its own for the field's response): 47 s on 16 vCPUs (AMD EPYC).", "phono3py and FourPhonon, phonon Boltzmann transport with three-phonon scattering and randomly sampled four-phonon processes, after a fit of force constants to given forces (10 atoms, 810 three-phonon q-points): 2.1 min on 16 vCPUs (Intel Xeon).", "Together these used 6.8 vCPU-hours."]}}